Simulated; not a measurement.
{"formula": "SrHgNpBr6", "space_group": "P312", "property": "band gap", "method": {"name": "HSE06, without phonons or spin–orbit coupling", "program": "dft", "known_error": "We have no test on such magnets, and in our tests on four magnetic dioxides of actinides HSE06 missed the measured gap by 0.3 eV on average."}, "notes": ["The least direct gap is taken within one spin.", "HSE06's band edges were sought on its k-mesh, at points where the ground state's bands lie at or near their edges, and where its own levels pointed to a narrower gap. So a place that symmetry doesn't fix is usually taken from those bands, and is only rough.", "Spin–orbit coupling, which is left out, splits a partly filled f shell, and may change this gap markedly.", "Coordinates of k are in the reciprocal axes of the conventional cell.", "The remaining notes are on the crystal's structure and ground state.", "A partly filled 5f shell has several states in r²SCAN, and a calculation can end in one that is up to 0.1 eV per atom above the lowest, with another gap and another ranking of the magnetic orders.", "The ground state's moments on neptunium are the spins alone, without the orbital moments that spin–orbit coupling brings. The real moments on neptunium, and their order, may be quite different, or they may vanish.", "r²SCAN puts the filled 5f levels of neptunium too high and the empty ones too low, so the real gap may be much wider than r²SCAN's, as it was by 1.5 to 2 eV in our tests of three dioxides.", "r²SCAN+rVV10 can choose the wrong magnetic order, or give one to a crystal that really has none."], "caution": "The crystal's structure or ground state is in some doubt; see the notes after the results.", "structure": {"cell": {"a": 7.676, "c": 6.952}, "sites": [["Sr", "1a", 0, 0, 0], ["Hg", "1d", "1/3", "2/3", 0.5], ["Np", "1e", "2/3", "1/3", 0], ["Br", "6l", 0.3597, 0.055, 0.7658]], "relaxed_in": "r²SCAN+rVV10", "starting_structure": "a calculated one from the Alexandria database"}, "values": {"band_gap_eV": 0.97, "gap_type": "between opposite spins", "valence_top_at": "A", "conduction_bottom_at": "near k = (0.67, −0.33, 0.2)", "least_direct_gap_eV": 1.16, "least_direct_gap_at": "A", "band_gap_with_spin_orbit_eV": null}, "ground_state": {"method": "r²SCAN+rVV10", "program": "dft", "energy_above_hull_meV_per_atom": 167, "band_gap_eV": 0.44, "band_gap_with_spin_orbit_eV": 0.37, "magnetic_order": "ferromagnetic", "kind_of_order_is_decided_in_this_method": false}, "notes_on_the_results": {"notes": ["The valence top is in the minority spin, and the conduction bottom in the other.", "HSE06 with spin–orbit coupling isn't set up here for magnets. The change that the coupling makes in r²SCAN+rVV10 would leave a gap of 0.91 eV, but what it does to this partly filled shell there needn't hold in HSE06.", "The remaining notes are on the crystal's structure and ground state.", "The crystal's relaxation moved far from the starting structure.", "The crystal's strongest bonds, judged by their lengths, formed layers before its relaxation, and now form a three-dimensional network.", "The magnetic order is undecided, since the lowest states are too close to rank with confidence.", "The gap depends on the order: in r²SCAN+rVV10 and on the same k-points, another state, with opposed spins and no net moment, has a gap that is 0.07 eV wider."]}, "run_times": {"this_property": ["HSE06 single point with band energies, 2 runs (9 atoms, 3×3×3 k-mesh, bands at 5 k-points, spin-polarised): 2.6 to 6.6 min each on 16 vCPUs (Intel Xeon).", "PBEsol+U single point, 2 runs (9 atoms, 12 k-points, spin-polarised): 11 to 33 s each on 4 vCPUs (Intel Xeon).", "PBEsol+U search for the lowest filling of the orbitals (9 atoms, 12 k-points, spin-polarised, light settings): 29 s on 4 vCPUs (Intel Xeon).", "Together these used 2.5 vCPU-hours."]}}